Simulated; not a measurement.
{"material": "Pd on GaP(001)", "family": "semiconductors under one contact", "design": {"semiconductor": "GaP", "face": "(001)", "contact": "Pd"}, "name": "Pd on GaP(001)", "semiconductor": "GaP", "semiconductor_face": "(001)", "contact": "Pd", "contact_structure": "fcc", "contact_space_group": "Fm-3m", "spin": "none, so any magnetic order is left out", "terminating_element": null, "segregated_element": null, "method": "Periodic cells of alternating semiconductor and contact, each with two interfaces and its own orientation of the contact, which takes the strain. The learned potential PET-MAD chose each cell's endings and arrangement. Our DFT code then relaxed all but the semiconductor's middle in r²SCAN (PAW, 480 eV). A barrier joins r²SCAN's Fermi level to the bulk's HSE06 band edges through the electrostatic potential in that middle, with spin–orbit coupling in the valence edge. It and the interface energy are means of the cell's two interfaces. The interface energy is against the bulk semiconductor and the strained contact, whose strain energy is the learned potential's, at the chemical potentials given, and against the pure element for any added atoms. A relaxation has settled once its forces are under 0.12 eV/Å and the next step promises under 0.03 eV, or once they are under 0.35 eV/Å and two steps have gained under 0.03 eV.", "check_against_measurements": {"summary": "The calculated electron barriers were compared with 84 published values, for cleanly laid metals and a few silicides on 16 semiconductors, and their difference between two semiconductors under one contact was 0.42 eV off (root mean square), or 0.38 eV without two partly finished cases. Diamond, SiC, GaN and ZnO were then set aside, as their barriers had been 0.6 to 1.2 eV off in separate checks of changing the contact, and on the other eleven it was 0.30 eV off, against 0.58 eV for predicting none, with barriers that were 0.16 eV too low on average, and nearly 0.4 eV on ZnS, ZnTe and CdTe. The difference between two contacts on one III–V crystal was worse than predicting none, and so was that between two nitrides or other such compounds on Si or Ge. On Ge, counting a later comparison, six of the seven contacts that were calculated under 0.35 eV measure 0.49 to 0.60. The ordered alloys, InAs, GaSb, AlSb, AlP, BP, BAs, BeTe, CdSe, the polar faces of CdS, compound contacts on any of these but Si and Ge, hole barriers, interface energies and the effect of changing the face are unchecked.", "properties": {"electron barrier": {"bar": "missed, with an error in a change of 0.42 eV, against a bar of 0.40 and 1.50 for predicting no change, once two partly finished cases are counted", "least_change_taken_as_resolved": "0.45 eV"}}, "failed": {"a barrier's change between two contacts on one III–V crystal": "an error in a change of 0.22 eV, against a bar of 0.40 and 0.17 for predicting no change", "a barrier's change between two nitrides or other such compounds on Si or Ge": "an error in a change of 0.36 eV, against a bar of 0.40 and 0.26 for predicting no change"}}, "notes": ["every interface is clean and at 0 K; the search lets the outer 3 to 4 Å of each crystal mix, which for a reactive metal can take up most or all of the contact, as that may be only 11 Å thick", "the search is short and can miss the lowest arrangement, and the barriers have no image lowering or band bending", "the k-mesh is shifted to leave out the zone's centre, so states at a band's very edge aren't sampled; a negative barrier means that the Fermi level lies in the band, and its size is rough", "VASP supplied the band edges' small steps from the k-mesh to the true extrema, and the spin–orbit shift"], "caution": "Some of these results are doubtful; see the notes after them.", "electron_barrier_eV": 1.33, "hole_barrier_eV": 0.91, "hse06_band_gap_eV": 2.23, "interface_energy_J_per_m2": -1.49, "values_are": "means over the cells", "cells_without_a_result": 0, "barrier_standard_error_eV": 0.11, "barrier_standard_error_is": "from the difference between a cell's two interfaces", "chemical_potentials_against_the_elements_eV": {"Ga": -0.53, "P": -0.53, "Pd": 0.0}, "cells": [{"contact_face": "(110)", "contact_strains_percent": [4.6, -1.4], "area_angstrom2": 44.6, "formula": "Ga26P28Pd38", "electron_barrier_eV": 1.43, "hole_barrier_eV": 0.8, "interface_energy_J_per_m2": -1.47, "rough_electron_barriers_at_the_semiconductors_upper_and_lower_faces_from_the_field_in_its_middle_eV": [1.58, 1.28], "depth_of_the_deepest_atom_whose_bonding_differs_from_the_bulks_angstrom": 4.0, "k_mesh": [6, 4, 1], "largest_force_eV_per_angstrom": 0.057, "relaxation_settled": true, "thickest_mixed_layer_angstrom": 6.3, "contact_atoms": 38, "contact_atoms_over_3.6_angstrom_from_the_semiconductors": 2, "structure_from_the_learned_potential": {"lattice_angstrom": [[3.854, 3.854, 0.0], [-7.707, 3.854, 0.0], [-1.454, -1.551, 36.232]], "species": ["P", "P", "Pd", "Pd", "Ga", "P", "Pd", "Pd", "Pd", "Pd", "Pd", "Pd", "P", "Pd", "Ga", "Pd", "Ga", "Ga", "P", "P", "P", "Ga", "Ga", "Ga", "P", "P", "P", "Ga", "Ga", "Ga", "P", "P", "P", "Ga", "Ga", "Ga", "P", "P", "P", "Ga", "Ga", "Ga", "P", "P", "P", "Ga", "Ga", "Ga", "P", "P", "P", "Ga", "Ga", "Ga", "P", "P", "P", "Pd", "Pd", "Pd", "Ga", "Ga", "Pd", "Pd", "Ga", "Ga", "Pd", "Pd", "P", "Pd", "Pd", "P", "Pd", "Pd", "Pd", "P", "Pd", "Pd", "Pd", "Pd", "Pd", "Pd", "Pd", "Pd", "Pd", "Pd", "Pd", "Pd", "Pd", "Pd", "Pd", "Pd"], "cartesian_positions_angstrom": [[0.402, 1.712, -14.89], [-0.924, 6.122, -14.599], [-3.192, 3.874, -13.545], [1.78, 3.085, -13.585], [-1.563, 2.117, -12.91], [-3.944, 5.985, -12.912], [-0.358, 4.772, -12.788], [4.294, 4.413, -12.827], [-5.082, 4.97, -11.242], [-2.339, 5.904, -11.227], [-0.098, 2.652, -10.798], [-2.975, 3.077, -10.866], [-0.269, 4.985, -10.446], [2.055, 4.269, -11.034], [-5.784, 6.074, -9.144], [-7.214, 4.014, -9.556], [-1.591, 1.938, -8.923], [-1.902, 5.752, -8.765], [1.961, 3.908, -7.489], [-5.77, 3.933, -7.551], [-1.929, 3.814, -7.487], [-3.844, 3.851, -6.131], [0.041, -0.003, -6.128], [0.01, 3.858, -6.126], [-3.854, 5.781, -4.769], [0.0, 1.927, -4.769], [-3.854, 1.927, -4.769], [-1.927, 1.927, -3.406], [-1.927, 5.781, -3.406], [1.927, 1.927, -3.406], [-1.927, 3.854, -2.044], [-5.781, 3.854, -2.044], [1.927, 3.854, -2.044], [0.0, 0.0, -0.681], [0.0, 3.854, -0.681], [-3.854, 3.854, -0.681], [0.0, 1.927, 0.681], [-3.854, 1.927, 0.681], [-3.854, 5.781, 0.681], [-1.927, 5.781, 2.044], [1.927, 1.927, 2.044], [-1.927, 1.927, 2.044], [-5.781, 3.854, 3.406], [1.927, 3.854, 3.406], [-1.927, 3.854, 3.406], [0.0, 3.854, 4.769], [-3.854, 3.854, 4.769], [0.0, 0.0, 4.769], [-3.826, 1.921, 6.074], [-3.877, 5.805, 6.146], [0.007, 1.906, 6.171], [-1.877, 5.849, 7.414], [-1.959, 1.853, 7.503], [1.921, 1.915, 7.605], [-1.981, 3.882, 8.683], [-5.583, 3.799, 8.962], [1.731, 3.844, 9.004], [-3.84, 7.365, 9.867], [-3.639, 4.51, 10.151], [-0.334, 4.041, 10.244], [0.028, 1.779, 11.128], [-2.954, 2.364, 11.174], [-1.607, 6.535, 11.234], [1.918, 3.96, 11.695], [-3.861, 6.121, 12.25], [-1.292, 4.369, 12.589], [-6.008, 4.998, 12.768], [-3.418, 3.39, 13.47], [1.289, 5.078, 13.62], [3.32, 3.929, 14.154], [-2.115, 6.221, 14.123], [0.726, 2.086, 14.775], [-0.306, 4.175, 14.98], [-4.841, 4.992, 15.22], [-1.957, 2.109, 15.558], [-3.27, 6.541, 16.128], [-4.694, 2.498, 16.671], [0.261, 1.157, 16.812], [-2.7, 4.353, 16.724], [1.987, 3.293, 16.645], [-5.142, 4.708, 18.246], [-0.372, 3.723, 17.997], [-3.239, 6.638, 18.374], [-2.315, 1.798, 18.167], [1.957, 3.225, 19.463], [-4.625, 2.302, 19.532], [0.088, 1.358, 19.646], [-2.676, 4.196, 19.433], [-2.328, 1.99, 21.035], [-4.792, 4.818, 21.118], [-0.26, 3.824, 21.029], [-2.912, 6.808, 21.162]]}, "structure_relaxed_in_r2scan": {"lattice_angstrom": [[3.854, 3.854, 0.0], [-7.707, 3.854, 0.0], [-1.482, -1.558, 36.262]], "species": ["P", "P", "Pd", "Pd", "Ga", "P", "Pd", "Pd", "Pd", "Pd", "Pd", "Pd", "P", "Pd", "Ga", "Pd", "Ga", "Ga", "P", "P", "P", "Ga", "Ga", "Ga", "P", "P", "P", "Ga", "Ga", "Ga", "P", "P", "P", "Ga", "Ga", "Ga", "P", "P", "P", "Ga", "Ga", "Ga", "P", "P", "P", "Ga", "Ga", "Ga", "P", "P", "P", "Ga", "Ga", "Ga", "P", "P", "P", "Pd", "Pd", "Pd", "Ga", "Ga", "Pd", "Pd", "Ga", "Ga", "Pd", "Pd", "P", "Pd", "Pd", "P", "Pd", "Pd", "Pd", "P", "Pd", "Pd", "Pd", "Pd", "Pd", "Pd", "Pd", "Pd", "Pd", "Pd", "Pd", "Pd", "Pd", "Pd", "Pd", "Pd"], "cartesian_positions_angstrom": [[0.423, 1.753, -14.894], [-0.898, 6.096, -14.649], [-3.254, 3.823, -13.534], [1.828, 3.093, -13.613], [-1.548, 2.118, -12.887], [-3.937, 5.969, -12.88], [-0.335, 4.776, -12.795], [4.329, 4.412, -12.87], [-5.067, 5.004, -11.191], [-2.298, 5.86, -11.26], [-0.114, 2.635, -10.78], [-2.983, 3.054, -10.875], [-0.208, 4.952, -10.426], [2.107, 4.198, -11.033], [-5.852, 6.09, -9.097], [-7.156, 3.973, -9.568], [-1.671, 1.938, -8.925], [-1.926, 5.75, -8.792], [1.952, 3.92, -7.47], [-5.776, 3.943, -7.548], [-1.934, 3.823, -7.484], [-3.849, 3.852, -6.14], [0.044, -0.004, -6.125], [-0.002, 3.86, -6.119], [-3.854, 5.781, -4.769], [0.0, 1.927, -4.769], [-3.854, 1.927, -4.769], [-1.927, 1.927, -3.406], [-1.927, 5.781, -3.406], [1.927, 1.927, -3.406], [-1.927, 3.854, -2.044], [-5.781, 3.854, -2.044], [1.927, 3.854, -2.044], [0.0, 0.0, -0.681], [0.0, 3.854, -0.681], [-3.854, 3.854, -0.681], [0.0, 1.927, 0.681], [-3.854, 1.927, 0.681], [-3.854, 5.781, 0.681], [-1.927, 5.781, 2.044], [1.927, 1.927, 2.044], [-1.927, 1.927, 2.044], [-5.781, 3.854, 3.406], [1.927, 3.854, 3.406], [-1.927, 3.854, 3.406], [0.0, 3.854, 4.769], [-3.854, 3.854, 4.769], [0.0, 0.0, 4.769], [-3.829, 1.917, 6.078], [-3.877, 5.804, 6.152], [0.007, 1.908, 6.162], [-1.879, 5.857, 7.428], [-1.954, 1.853, 7.499], [1.914, 1.918, 7.6], [-1.983, 3.878, 8.661], [-5.555, 3.808, 8.964], [1.727, 3.846, 8.97], [-3.834, 7.428, 9.837], [-3.602, 4.529, 10.17], [-0.324, 4.056, 10.218], [0.015, 1.8, 11.167], [-2.925, 2.382, 11.159], [-1.599, 6.559, 11.225], [1.91, 3.97, 11.684], [-3.842, 6.177, 12.238], [-1.278, 4.401, 12.581], [-5.974, 5.032, 12.784], [-3.415, 3.43, 13.405], [1.222, 5.066, 13.597], [3.318, 3.981, 14.152], [-2.104, 6.246, 14.114], [0.783, 2.1, 14.796], [-0.334, 4.141, 15.002], [-4.818, 4.968, 15.229], [-2.031, 2.11, 15.528], [-3.274, 6.54, 16.112], [-4.715, 2.489, 16.69], [0.247, 1.159, 16.8], [-2.699, 4.353, 16.749], [1.99, 3.282, 16.632], [-5.159, 4.699, 18.273], [-0.362, 3.699, 18.029], [-3.251, 6.627, 18.35], [-2.319, 1.787, 18.147], [1.97, 3.225, 19.485], [-4.636, 2.279, 19.538], [0.081, 1.359, 19.648], [-2.681, 4.182, 19.424], [-2.346, 2.007, 21.036], [-4.78, 4.763, 21.181], [-0.251, 3.82, 21.065], [-2.947, 6.782, 21.111]]}}, {"contact_face": "(111)", "contact_strains_percent": [-1.4, -5.1], "area_angstrom2": 74.3, "formula": "Ga45P48Pd75", "electron_barrier_eV": 1.33, "hole_barrier_eV": 0.9, "interface_energy_J_per_m2": -1.79, "rough_electron_barriers_at_the_semiconductors_upper_and_lower_faces_from_the_field_in_its_middle_eV": [1.51, 1.15], "k_mesh": [6, 2, 1], "largest_force_eV_per_angstrom": 0.067, "relaxation_settled": true, "thickest_mixed_layer_angstrom": 7.1, "contact_atoms": 75, "contact_atoms_over_3.6_angstrom_from_the_semiconductors": 7, "structure_from_the_learned_potential": {"lattice_angstrom": [[3.854, 3.854, 0.0], [-11.561, 7.707, 0.0], [-0.225, -2.009, 39.218]], "species": ["P", "P", "Ga", "Pd", "Pd", "Pd", "Pd", "Pd", "Pd", "Pd", "Pd", "Pd", "Ga", "P", "P", "Pd", "Ga", "Pd", "Pd", "Pd", "Pd", "Pd", "Pd", "Ga", "Pd", "Pd", "Pd", "P", "Ga", "Pd", "Pd", "Pd", "Pd", "Pd", "Pd", "Pd", "P", "P", "P", "P", "Ga", "Ga", "Ga", "Ga", "Ga", "P", "P", "P", "P", "P", "Ga", "Ga", "Ga", "Ga", "Ga", "P", "P", "P", "P", "P", "Ga", "Ga", "Ga", "Ga", "Ga", "P", "P", "P", "P", "P", "Ga", "Ga", "Ga", "Ga", "Ga", "P", "P", "P", "P", "P", "Ga", "Ga", "Ga", "Ga", "Ga", "P", "P", "P", "P", "P", "Ga", "Ga", "Ga", "Ga", "Ga", "P", "P", "P", "P", "P", "Ga", "Ga", "Ga", "Ga", "Ga", "P", "P", "P", "P", "P", "Pd", "Pd", "Pd", "Pd", "Pd", "Ga", "Ga", "Ga", "Pd", "Ga", "Pd", "Pd", "Pd", "Pd", "Pd", "Pd", "Pd", "Pd", "Pd", "P", "Ga", "P", "P", "Pd", "Pd", "Pd", "Pd", "Pd", "Pd", "Pd", "Pd", "Pd", "Pd", "P", "Pd", "Pd", "Pd", "Pd", "Pd", "Pd", "Pd", "Pd", "Pd", "Pd", "Pd", "Pd", "Pd", "Pd", "Pd", "Pd", "Pd", "Pd", "Pd", "Pd", "Pd", "Pd", "Pd", "Pd"], "cartesian_positions_angstrom": [[-1.333, 2.482, -17.736], [-5.285, 7.778, -17.308], [3.202, 3.711, -17.179], [-6.981, 6.251, -16.759], [-1.767, 4.613, -16.914], [-3.024, 7.2, -16.605], [-4.636, 4.995, -16.578], [-9.748, 7.166, -16.598], [-7.692, 8.981, -16.552], [0.827, 2.177, -16.825], [-3.465, 2.442, -16.778], [-5.07, 8.74, -15.276], [0.226, 4.168, -15.315], [-9.222, 8.644, -14.91], [-3.228, 4.324, -14.957], [2.564, 3.298, -14.82], [-6.333, 4.682, -14.54], [-7.41, 7.071, -14.296], [-1.548, 5.92, -14.486], [-4.296, 6.374, -14.006], [0.186, 1.727, -14.16], [-2.607, 2.311, -14.004], [-10.069, 6.932, -13.616], [-5.863, 8.235, -12.957], [-8.317, 9.258, -12.74], [-4.509, 3.952, -12.7], [1.068, 3.705, -12.436], [3.406, 3.946, -12.58], [-1.454, 4.325, -12.562], [-3.606, 8.778, -12.289], [-2.669, 6.161, -11.497], [-1.314, 2.051, -11.487], [-5.409, 6.431, -11.237], [-6.113, 9.724, -11.005], [1.143, 0.994, -11.073], [-0.05, 5.868, -10.628], [-4.061, 4.583, -10.498], [-8.086, 8.617, -10.435], [-7.719, 6.397, -10.346], [0.206, 3.339, -10.324], [-1.926, 5.716, -9.051], [-2.025, 2.008, -9.018], [-5.799, 5.736, -8.863], [-5.615, 9.645, -8.651], [-9.647, 9.622, -8.821], [-1.938, 3.865, -7.546], [-1.991, 7.638, -7.565], [2.0, 3.909, -7.563], [-5.737, 7.662, -7.46], [-9.674, 7.734, -7.39], [-7.743, 11.562, -6.08], [-3.826, 7.699, -6.099], [-7.692, 7.715, -6.105], [0.017, 3.859, -6.182], [-3.874, 3.853, -6.173], [0.0, 1.927, -4.769], [-7.708, 5.781, -4.769], [-7.708, 9.634, -4.769], [0.0, 5.781, -4.769], [-3.854, 5.781, -4.769], [-5.781, 9.634, -3.406], [-1.927, 5.781, -3.406], [-5.781, 5.781, -3.406], [1.927, 1.927, -3.406], [-1.927, 1.927, -3.406], [-9.634, 7.708, -2.044], [-1.927, 7.708, -2.044], [-5.781, 7.708, -2.044], [1.927, 3.854, -2.044], [-1.927, 3.854, -2.044], [-3.854, 7.708, -0.681], [0.0, 3.854, -0.681], [-3.854, 3.854, -0.681], [-7.708, 7.708, -0.681], [3.854, 3.854, -0.681], [-7.708, 5.781, 0.681], [0.0, 5.781, 0.681], [-3.854, 5.781, 0.681], [-7.708, 9.634, 0.681], [0.0, 1.927, 0.681], [-1.927, 5.781, 2.044], [-9.634, 9.634, 2.044], [-1.927, 1.927, 2.044], [-5.781, 5.781, 2.044], [-5.781, 9.634, 2.044], [-1.927, 7.708, 3.406], [1.927, 3.854, 3.406], [-1.927, 3.854, 3.406], [-5.781, 7.708, 3.406], [-9.634, 7.708, 3.406], [0.0, 3.854, 4.769], [-7.708, 7.708, 4.769], [3.854, 3.854, 4.769], [-3.854, 3.854, 4.769], [-3.854, 7.708, 4.769], [-0.012, 5.784, 6.138], [-7.671, 9.624, 6.084], [0.006, 1.94, 6.098], [-3.882, 5.786, 6.171], [-7.712, 5.766, 6.174], [-9.594, 9.636, 7.385], [-1.913, 1.961, 7.452], [-1.94, 5.837, 7.519], [-5.81, 9.577, 7.526], [-5.799, 5.786, 7.597], [2.138, 3.837, 8.795], [-1.913, 3.851, 8.858], [-9.714, 7.743, 8.769], [-5.966, 7.712, 9.019], [-5.76, 3.828, 9.057], [0.179, 4.47, 10.054], [-7.98, 7.801, 10.258], [-3.988, 7.129, 10.285], [0.111, 0.266, 10.308], [-3.697, 3.712, 10.426], [1.888, 2.213, 10.639], [-1.831, 5.819, 10.915], [-1.196, 2.622, 10.916], [-6.051, 5.404, 10.931], [-8.703, 5.489, 11.009], [1.897, 4.542, 12.215], [-6.423, 7.734, 12.438], [-9.528, 7.229, 12.602], [-8.158, 9.872, 12.595], [-3.425, 5.579, 12.839], [0.514, 1.986, 12.684], [-1.345, 7.292, 12.92], [-0.754, 4.521, 12.814], [-3.888, 8.596, 13.206], [-5.641, 5.732, 13.275], [-2.752, 3.016, 13.17], [-8.04, 8.093, 14.162], [3.365, 4.047, 13.984], [-4.893, 10.031, 15.331], [1.19, 3.703, 14.899], [-6.046, 7.409, 15.178], [-4.73, 4.964, 15.327], [-10.097, 8.625, 15.162], [-3.026, 7.093, 15.363], [-1.081, 2.096, 15.05], [-2.066, 4.545, 15.221], [-0.042, 6.227, 15.218], [-7.639, 10.003, 15.37], [-6.839, 5.354, 16.244], [-2.832, 5.308, 17.753], [-0.266, 4.66, 17.398], [-0.918, 7.217, 17.717], [-2.202, 2.78, 17.449], [0.424, 2.16, 17.425], [-8.606, 9.205, 17.739], [-6.038, 8.589, 17.718], [2.364, 4.065, 17.341], [-6.619, 11.14, 17.621], [-7.936, 6.671, 17.914], [-5.363, 5.997, 17.875], [-3.525, 7.857, 17.964], [-3.317, 3.851, 20.1], [-0.775, 3.25, 19.838], [-1.403, 5.736, 20.164], [1.114, 5.203, 19.712], [-0.094, 0.728, 19.747], [-9.098, 7.77, 20.169], [-6.498, 7.15, 20.321], [1.789, 2.631, 19.994], [-7.127, 9.729, 20.042], [-4.586, 9.065, 20.225], [-5.844, 4.452, 20.109], [-3.93, 6.436, 20.268]]}, "structure_relaxed_in_r2scan": {"lattice_angstrom": [[3.854, 3.854, 0.0], [-11.561, 7.707, 0.0], [-0.234, -1.976, 39.238]], "species": ["P", "P", "Ga", "Pd", "Pd", "Pd", "Pd", "Pd", "Pd", "Pd", "Pd", "Pd", "Ga", "P", "P", "Pd", "Ga", "Pd", "Pd", "Pd", "Pd", "Pd", "Pd", "Ga", "Pd", "Pd", "Pd", "P", "Ga", "Pd", "Pd", "Pd", "Pd", "Pd", "Pd", "Pd", "P", "P", "P", "P", "Ga", "Ga", "Ga", "Ga", "Ga", "P", "P", "P", "P", "P", "Ga", "Ga", "Ga", "Ga", "Ga", "P", "P", "P", "P", "P", "Ga", "Ga", "Ga", "Ga", "Ga", "P", "P", "P", "P", "P", "Ga", "Ga", "Ga", "Ga", "Ga", "P", "P", "P", "P", "P", "Ga", "Ga", "Ga", "Ga", "Ga", "P", "P", "P", "P", "P", "Ga", "Ga", "Ga", "Ga", "Ga", "P", "P", "P", "P", "P", "Ga", "Ga", "Ga", "Ga", "Ga", "P", "P", "P", "P", "P", "Pd", "Pd", "Pd", "Pd", "Pd", "Ga", "Ga", "Ga", "Pd", "Ga", "Pd", "Pd", "Pd", "Pd", "Pd", "Pd", "Pd", "Pd", "Pd", "P", "Ga", "P", "P", "Pd", "Pd", "Pd", "Pd", "Pd", "Pd", "Pd", "Pd", "Pd", "Pd", "P", "Pd", "Pd", "Pd", "Pd", "Pd", "Pd", "Pd", "Pd", "Pd", "Pd", "Pd", "Pd", "Pd", "Pd", "Pd", "Pd", "Pd", "Pd", "Pd", "Pd", "Pd", "Pd", "Pd", "Pd"], "cartesian_positions_angstrom": [[-1.36, 2.477, -17.774], [-5.288, 7.752, -17.321], [3.192, 3.664, -17.21], [-6.959, 6.241, -16.761], [-1.77, 4.573, -16.876], [-3.022, 7.191, -16.619], [-4.622, 4.992, -16.545], [-9.755, 7.188, -16.619], [-7.691, 8.984, -16.544], [0.782, 2.177, -16.819], [-3.482, 2.421, -16.784], [-5.091, 8.734, -15.29], [0.218, 4.17, -15.294], [-9.223, 8.644, -14.912], [-3.236, 4.332, -14.913], [2.546, 3.323, -14.819], [-6.362, 4.657, -14.526], [-7.421, 7.029, -14.289], [-1.552, 5.936, -14.479], [-4.3, 6.39, -14.007], [0.205, 1.752, -14.14], [-2.576, 2.31, -14.04], [-10.114, 6.941, -13.665], [-5.878, 8.231, -12.952], [-8.319, 9.228, -12.754], [-4.461, 3.966, -12.69], [1.047, 3.74, -12.409], [3.395, 3.948, -12.573], [-1.476, 4.301, -12.576], [-3.625, 8.726, -12.28], [-2.666, 6.154, -11.536], [-1.292, 2.051, -11.5], [-5.466, 6.363, -11.252], [-6.107, 9.77, -11.025], [1.164, 1.002, -11.042], [-0.053, 5.87, -10.626], [-4.028, 4.61, -10.453], [-8.059, 8.654, -10.392], [-7.725, 6.446, -10.348], [0.184, 3.311, -10.279], [-1.945, 5.709, -9.059], [-2.031, 2.039, -9.017], [-5.803, 5.742, -8.858], [-5.586, 9.644, -8.668], [-9.608, 9.63, -8.801], [-1.941, 3.874, -7.525], [-1.998, 7.639, -7.566], [2.003, 3.924, -7.576], [-5.738, 7.666, -7.468], [-9.675, 7.731, -7.395], [-7.743, 11.565, -6.087], [-3.829, 7.696, -6.103], [-7.695, 7.715, -6.11], [0.019, 3.86, -6.184], [-3.88, 3.851, -6.173], [0.0, 1.927, -4.769], [-7.708, 5.781, -4.769], [-7.708, 9.634, -4.769], [0.0, 5.781, -4.769], [-3.854, 5.781, -4.769], [-5.781, 9.634, -3.406], [-1.927, 5.781, -3.406], [-5.781, 5.781, -3.406], [1.927, 1.927, -3.406], [-1.927, 1.927, -3.406], [-9.634, 7.708, -2.044], [-1.927, 7.708, -2.044], [-5.781, 7.708, -2.044], [1.927, 3.854, -2.044], [-1.927, 3.854, -2.044], [-3.854, 7.708, -0.681], [0.0, 3.854, -0.681], [-3.854, 3.854, -0.681], [-7.708, 7.708, -0.681], [3.854, 3.854, -0.681], [-7.708, 5.781, 0.681], [0.0, 5.781, 0.681], [-3.854, 5.781, 0.681], [-7.708, 9.634, 0.681], [0.0, 1.927, 0.681], [-1.927, 5.781, 2.044], [-9.634, 9.634, 2.044], [-1.927, 1.927, 2.044], [-5.781, 5.781, 2.044], [-5.781, 9.634, 2.044], [-1.927, 7.708, 3.406], [1.927, 3.854, 3.406], [-1.927, 3.854, 3.406], [-5.781, 7.708, 3.406], [-9.634, 7.708, 3.406], [0.0, 3.854, 4.769], [-7.708, 7.708, 4.769], [3.854, 3.854, 4.769], [-3.854, 3.854, 4.769], [-3.854, 7.708, 4.769], [-0.006, 5.78, 6.139], [-7.671, 9.622, 6.089], [0.01, 1.938, 6.089], [-3.881, 5.78, 6.167], [-7.72, 5.762, 6.162], [-9.599, 9.645, 7.391], [-1.902, 1.956, 7.456], [-1.938, 5.817, 7.523], [-5.807, 9.568, 7.533], [-5.81, 5.754, 7.58], [2.144, 3.843, 8.788], [-1.905, 3.835, 8.858], [-9.71, 7.741, 8.748], [-5.951, 7.672, 8.983], [-5.782, 3.81, 9.047], [0.18, 4.478, 10.033], [-7.955, 7.816, 10.237], [-4.006, 7.181, 10.277], [0.135, 0.232, 10.296], [-3.708, 3.659, 10.408], [1.906, 2.218, 10.666], [-1.858, 5.803, 10.931], [-1.17, 2.631, 10.932], [-6.039, 5.423, 10.91], [-8.678, 5.53, 11.025], [1.904, 4.555, 12.212], [-6.401, 7.777, 12.429], [-9.516, 7.265, 12.573], [-8.158, 9.899, 12.63], [-3.411, 5.639, 12.882], [0.5, 1.986, 12.699], [-1.304, 7.314, 12.907], [-0.728, 4.56, 12.846], [-3.858, 8.561, 13.208], [-5.639, 5.736, 13.229], [-2.714, 3.066, 13.187], [-8.032, 8.102, 14.162], [3.358, 4.064, 14.024], [-4.873, 10.027, 15.307], [1.219, 3.693, 14.898], [-6.037, 7.388, 15.169], [-4.735, 4.967, 15.323], [-10.082, 8.628, 15.169], [-3.017, 7.108, 15.394], [-1.085, 2.117, 15.067], [-2.067, 4.563, 15.248], [-0.03, 6.234, 15.211], [-7.603, 9.991, 15.378], [-6.838, 5.369, 16.272], [-2.834, 5.328, 17.773], [-0.27, 4.671, 17.411], [-0.914, 7.224, 17.709], [-2.203, 2.795, 17.465], [0.411, 2.17, 17.417], [-8.621, 9.209, 17.73], [-6.057, 8.597, 17.68], [2.348, 4.078, 17.352], [-6.634, 11.15, 17.625], [-7.953, 6.67, 17.917], [-5.364, 5.999, 17.881], [-3.533, 7.88, 17.992], [-3.312, 3.859, 20.114], [-0.775, 3.266, 19.874], [-1.404, 5.754, 20.218], [1.101, 5.218, 19.707], [-0.107, 0.741, 19.747], [-9.116, 7.776, 20.171], [-6.504, 7.15, 20.323], [1.794, 2.649, 19.984], [-7.139, 9.727, 20.026], [-4.603, 9.076, 20.255], [-5.837, 4.467, 20.116], [-3.935, 6.451, 20.29]]}}, {"contact_face": "(100)", "contact_strains_percent": [-1.4, -1.4], "area_angstrom2": 74.3, "formula": "Ga41P46Pd71", "electron_barrier_eV": 1.31, "hole_barrier_eV": 0.92, "interface_energy_J_per_m2": -1.4, "rough_electron_barriers_at_the_semiconductors_upper_and_lower_faces_from_the_field_in_its_middle_eV": [1.57, 1.05], "depth_of_the_deepest_atom_whose_bonding_differs_from_the_bulks_angstrom": 4.1, "k_mesh": [4, 4, 1], "largest_force_eV_per_angstrom": 0.064, "relaxation_settled": true, "thickest_mixed_layer_angstrom": 6.3, "contact_atoms": 71, "contact_atoms_over_3.6_angstrom_from_the_semiconductors": 11, "structure_from_the_learned_potential": {"lattice_angstrom": [[3.854, 7.707, 0.0], [-7.707, 3.854, 0.0], [-2.272, 2.587, 37.071]], "species": ["P", "Pd", "Pd", "Pd", "Pd", "Pd", "Pd", "Pd", "Pd", "Pd", "P", "P", "P", "P", "Pd", "Pd", "Pd", "Pd", "Pd", "Pd", "Pd", "Pd", "Pd", "Pd", "Ga", "Ga", "Pd", "Ga", "Ga", "Ga", "Ga", "Pd", "P", "P", "P", "P", "P", "Ga", "Ga", "Ga", "Ga", "Ga", "P", "P", "P", "P", "P", "Ga", "Ga", "Ga", "Ga", "Ga", "P", "P", "P", "P", "P", "Ga", "Ga", "Ga", "Ga", "Ga", "P", "P", "P", "P", "P", "Ga", "Ga", "Ga", "Ga", "Ga", "P", "P", "P", "P", "P", "Ga", "Ga", "Ga", "Ga", "Ga", "P", "P", "P", "P", "P", "Ga", "Ga", "Ga", "Ga", "Ga", "P", "P", "P", "P", "P", "Ga", "Ga", "Pd", "Pd", "Ga", "Pd", "Pd", "Pd", "Pd", "Pd", "Ga", "Pd", "Pd", "Pd", "P", "P", "Pd", "P", "Pd", "Pd", "Pd", "Pd", "Pd", "Pd", "Pd", "Pd", "Pd", "Ga", "P", "P", "P", "Pd", "Pd", "Pd", "Pd", "Pd", "Pd", "Pd", "Pd", "Pd", "Pd", "Pd", "Pd", "Pd", "Pd", "Pd", "Pd", "Pd", "Pd", "Pd", "Pd", "Pd", "Pd", "Pd", "Pd", "Pd", "Pd", "Pd", "Pd", "Pd", "Pd"], "cartesian_positions_angstrom": [[-0.113, 8.504, -14.739], [-5.926, 6.676, -13.791], [-0.929, 3.261, -13.838], [-3.15, 5.943, -13.862], [-0.368, 6.144, -13.634], [-2.107, 8.934, -13.599], [-3.866, 3.303, -13.865], [-5.162, 9.712, -13.54], [-2.412, 1.046, -13.049], [-6.816, 4.071, -13.457], [-4.083, 7.728, -12.876], [-0.37, 4.516, -12.075], [3.033, 7.556, -11.918], [-5.201, 3.163, -12.056], [-2.217, 6.822, -11.458], [1.805, 4.133, -11.285], [-0.224, 2.075, -11.237], [-3.354, 9.512, -11.285], [-2.588, 3.65, -11.462], [0.961, 6.73, -11.077], [-4.901, 5.375, -11.464], [-0.436, 9.202, -10.747], [-0.615, 4.717, -9.752], [3.291, 7.524, -9.553], [-2.098, 1.864, -9.394], [-6.253, 6.002, -9.362], [-3.991, 7.539, -9.277], [-3.152, 5.264, -9.653], [-0.916, 7.152, -9.376], [-2.344, 9.677, -9.025], [1.653, 5.674, -8.84], [-4.046, 3.292, -8.406], [-1.734, 3.795, -7.787], [-6.226, 4.061, -7.913], [1.866, 7.72, -7.531], [-2.002, 7.906, -7.447], [-5.822, 7.611, -7.524], [-0.03, 7.727, -6.133], [-3.665, 3.881, -6.098], [-3.933, 7.682, -6.113], [-0.09, 0.005, -6.128], [-0.031, 3.829, -6.12], [-3.854, 1.927, -4.769], [-3.854, 5.781, -4.769], [-3.854, 9.634, -4.769], [0.0, 1.927, -4.769], [0.0, 5.781, -4.769], [1.927, 5.781, -3.406], [-1.927, 1.927, -3.406], [-1.927, 5.781, -3.406], [-1.927, 9.634, -3.406], [-5.781, 5.781, -3.406], [1.927, 7.708, -2.044], [-1.927, 3.854, -2.044], [-1.927, 7.708, -2.044], [-5.781, 3.854, -2.044], [1.927, 3.854, -2.044], [-3.854, 7.708, -0.681], [0.0, 0.0, -0.681], [0.0, 3.854, -0.681], [0.0, 7.708, -0.681], [-3.854, 3.854, -0.681], [-3.854, 9.634, 0.681], [0.0, 1.927, 0.681], [0.0, 5.781, 0.681], [0.0, 9.634, 0.681], [-3.854, 5.781, 0.681], [-1.927, 5.781, 2.044], [-1.927, 9.634, 2.044], [-5.781, 5.781, 2.044], [1.927, 5.781, 2.044], [-1.927, 1.927, 2.044], [-1.927, 7.708, 3.406], [-5.781, 3.854, 3.406], [1.927, 3.854, 3.406], [1.927, 7.708, 3.406], [-1.927, 3.854, 3.406], [0.0, 3.854, 4.769], [0.0, 7.708, 4.769], [-3.854, 3.854, 4.769], [-3.854, 7.708, 4.769], [-3.854, 11.561, 4.769], [-0.03, 5.771, 6.124], [0.041, 9.636, 6.1], [-3.892, 5.774, 6.152], [-3.826, 9.634, 6.115], [-0.003, 1.939, 6.152], [1.922, 5.705, 7.434], [-1.854, 9.632, 7.46], [-1.931, 1.919, 7.515], [-1.957, 5.756, 7.52], [-5.815, 5.786, 7.574], [1.943, 7.647, 8.818], [-1.942, 7.72, 8.852], [-5.672, 7.746, 8.905], [-5.739, 3.815, 8.87], [-2.124, 3.823, 8.969], [-3.783, 10.724, 10.048], [-0.011, 7.214, 10.103], [-3.772, 8.222, 10.12], [-4.002, 4.016, 10.325], [-0.495, 2.68, 10.605], [-1.487, 5.182, 10.901], [1.205, 4.452, 11.021], [2.112, 8.257, 11.247], [-6.598, 4.668, 11.666], [-4.601, 6.56, 11.989], [-2.458, 7.917, 12.335], [-3.982, 9.9, 12.418], [-2.412, 3.029, 12.49], [-0.046, 6.908, 12.566], [-4.45, 4.37, 12.593], [-0.331, 4.473, 12.932], [-1.202, 9.943, 13.23], [1.481, 8.578, 13.449], [-2.525, 5.665, 13.568], [-0.203, 2.074, 13.81], [1.92, 4.365, 13.749], [-5.22, 5.397, 14.549], [2.776, 7.174, 14.788], [-3.026, 8.348, 14.811], [-3.232, 3.256, 15.119], [-0.309, 5.32, 15.088], [-0.046, 8.173, 15.075], [-6.176, 3.142, 15.315], [2.264, 5.048, 15.868], [-3.072, 5.717, 15.837], [-0.925, 2.671, 15.918], [-1.158, 9.592, 17.15], [-1.574, 6.962, 17.082], [-1.905, 4.276, 17.279], [-2.345, 1.457, 17.18], [-3.851, 9.927, 17.165], [-4.299, 7.239, 17.1], [-4.645, 4.55, 17.167], [1.096, 6.511, 17.184], [0.759, 3.745, 17.135], [-7.314, 4.901, 16.865], [-2.694, 8.416, 19.195], [-3.101, 5.76, 19.223], [-3.492, 3.022, 19.217], [-0.013, 8.043, 19.233], [-5.454, 8.791, 19.214], [-5.822, 6.094, 19.145], [-6.194, 3.396, 19.123], [-0.405, 5.409, 19.288], [-0.798, 2.658, 19.172], [2.652, 7.635, 19.166], [-4.315, 7.235, 21.161], [-4.623, 4.57, 21.201], [-1.082, 9.565, 21.275], [-1.583, 6.948, 21.283], [0.662, 3.787, 21.213], [-7.382, 4.941, 21.053], [-3.915, 9.884, 21.177], [-1.982, 4.21, 21.262], [-2.271, 1.546, 21.231], [1.147, 6.586, 21.376]]}, "structure_relaxed_in_r2scan": {"lattice_angstrom": [[3.854, 7.707, 0.0], [-7.707, 3.854, 0.0], [-2.306, 2.631, 37.094]], "species": ["P", "Pd", "Pd", "Pd", "Pd", "Pd", "Pd", "Pd", "Pd", "Pd", "P", "P", "P", "P", "Pd", "Pd", "Pd", "Pd", "Pd", "Pd", "Pd", "Pd", "Pd", "Pd", "Ga", "Ga", "Pd", "Ga", "Ga", "Ga", "Ga", "Pd", "P", "P", "P", "P", "P", "Ga", "Ga", "Ga", "Ga", "Ga", "P", "P", "P", "P", "P", "Ga", "Ga", "Ga", "Ga", "Ga", "P", "P", "P", "P", "P", "Ga", "Ga", "Ga", "Ga", "Ga", "P", "P", "P", "P", "P", "Ga", "Ga", "Ga", "Ga", "Ga", "P", "P", "P", "P", "P", "Ga", "Ga", "Ga", "Ga", "Ga", "P", "P", "P", "P", "P", "Ga", "Ga", "Ga", "Ga", "Ga", "P", "P", "P", "P", "P", "Ga", "Ga", "Pd", "Pd", "Ga", "Pd", "Pd", "Pd", "Pd", "Pd", "Ga", "Pd", "Pd", "Pd", "P", "P", "Pd", "P", "Pd", "Pd", "Pd", "Pd", "Pd", "Pd", "Pd", "Pd", "Pd", "Ga", "P", "P", "P", "Pd", "Pd", "Pd", "Pd", "Pd", "Pd", "Pd", "Pd", "Pd", "Pd", "Pd", "Pd", "Pd", "Pd", "Pd", "Pd", "Pd", "Pd", "Pd", "Pd", "Pd", "Pd", "Pd", "Pd", "Pd", "Pd", "Pd", "Pd", "Pd", "Pd"], "cartesian_positions_angstrom": [[-0.068, 8.446, -14.721], [-5.866, 6.65, -13.801], [-0.87, 3.229, -13.843], [-3.128, 6.007, -13.9], [-0.342, 6.082, -13.664], [-2.112, 8.908, -13.63], [-3.778, 3.349, -13.922], [-5.158, 9.667, -13.55], [-2.403, 1.069, -13.031], [-6.798, 4.046, -13.411], [-4.086, 7.723, -12.824], [-0.418, 4.49, -12.057], [3.016, 7.548, -11.914], [-5.094, 3.154, -12.13], [-2.181, 6.82, -11.472], [1.774, 4.102, -11.254], [-0.242, 2.072, -11.231], [-3.368, 9.501, -11.318], [-2.63, 3.665, -11.44], [0.954, 6.7, -11.116], [-4.908, 5.371, -11.441], [-0.455, 9.215, -10.71], [-0.658, 4.74, -9.748], [3.309, 7.501, -9.561], [-2.129, 1.826, -9.331], [-6.265, 5.987, -9.343], [-3.978, 7.589, -9.274], [-3.15, 5.319, -9.654], [-0.892, 7.172, -9.364], [-2.333, 9.704, -9.025], [1.609, 5.675, -8.836], [-4.045, 3.351, -8.42], [-1.724, 3.748, -7.794], [-6.232, 4.083, -7.895], [1.858, 7.703, -7.532], [-2.029, 7.928, -7.445], [-5.825, 7.617, -7.526], [-0.05, 7.737, -6.149], [-3.653, 3.874, -6.106], [-3.941, 7.681, -6.114], [-0.095, 0.006, -6.135], [-0.044, 3.832, -6.122], [-3.854, 1.927, -4.769], [-3.854, 5.781, -4.769], [-3.854, 9.634, -4.769], [0.0, 1.927, -4.769], [0.0, 5.781, -4.769], [1.927, 5.781, -3.406], [-1.927, 1.927, -3.406], [-1.927, 5.781, -3.406], [-1.927, 9.634, -3.406], [-5.781, 5.781, -3.406], [1.927, 7.708, -2.044], [-1.927, 3.854, -2.044], [-1.927, 7.708, -2.044], [-5.781, 3.854, -2.044], [1.927, 3.854, -2.044], [-3.854, 7.708, -0.681], [0.0, 0.0, -0.681], [0.0, 3.854, -0.681], [0.0, 7.708, -0.681], [-3.854, 3.854, -0.681], [-3.854, 9.634, 0.681], [0.0, 1.927, 0.681], [0.0, 5.781, 0.681], [0.0, 9.634, 0.681], [-3.854, 5.781, 0.681], [-1.927, 5.781, 2.044], [-1.927, 9.634, 2.044], [-5.781, 5.781, 2.044], [1.927, 5.781, 2.044], [-1.927, 1.927, 2.044], [-1.927, 7.708, 3.406], [-5.781, 3.854, 3.406], [1.927, 3.854, 3.406], [1.927, 7.708, 3.406], [-1.927, 3.854, 3.406], [0.0, 3.854, 4.769], [0.0, 7.708, 4.769], [-3.854, 3.854, 4.769], [-3.854, 7.708, 4.769], [-3.854, 11.561, 4.769], [-0.027, 5.771, 6.12], [0.05, 9.636, 6.102], [-3.895, 5.776, 6.15], [-3.83, 9.629, 6.118], [-0.001, 1.94, 6.148], [1.921, 5.696, 7.445], [-1.856, 9.619, 7.448], [-1.918, 1.925, 7.525], [-1.962, 5.751, 7.509], [-5.816, 5.769, 7.571], [1.955, 7.645, 8.811], [-1.902, 7.705, 8.833], [-5.687, 7.733, 8.916], [-5.758, 3.791, 8.846], [-2.108, 3.84, 8.946], [-3.782, 10.738, 10.075], [0.011, 7.163, 10.099], [-3.756, 8.238, 10.096], [-3.996, 4.055, 10.288], [-0.369, 2.675, 10.673], [-1.479, 5.145, 10.87], [1.242, 4.58, 11.011], [2.095, 8.264, 11.261], [-6.621, 4.66, 11.717], [-4.628, 6.589, 11.956], [-2.461, 7.923, 12.367], [-4.014, 9.856, 12.413], [-2.473, 3.03, 12.444], [-0.052, 6.909, 12.567], [-4.436, 4.404, 12.548], [-0.326, 4.498, 12.91], [-1.26, 10.008, 13.239], [1.443, 8.615, 13.455], [-2.554, 5.664, 13.569], [-0.261, 2.132, 13.838], [1.901, 4.302, 13.789], [-5.243, 5.35, 14.51], [2.777, 7.197, 14.784], [-3.039, 8.356, 14.842], [-3.194, 3.207, 15.109], [-0.313, 5.322, 15.078], [-0.074, 8.164, 15.06], [-6.182, 3.15, 15.354], [2.297, 5.075, 15.855], [-3.093, 5.734, 15.838], [-0.921, 2.666, 15.965], [-1.156, 9.581, 17.144], [-1.571, 6.944, 17.075], [-1.915, 4.271, 17.276], [-2.349, 1.446, 17.183], [-3.848, 9.934, 17.179], [-4.297, 7.25, 17.114], [-4.635, 4.549, 17.145], [1.106, 6.508, 17.174], [0.763, 3.778, 17.119], [-7.313, 4.916, 16.887], [-2.688, 8.406, 19.192], [-3.11, 5.737, 19.23], [-3.485, 3.007, 19.221], [-0.013, 8.04, 19.241], [-5.444, 8.799, 19.235], [-5.815, 6.097, 19.129], [-6.181, 3.402, 19.132], [-0.41, 5.404, 19.267], [-0.788, 2.651, 19.185], [2.653, 7.646, 19.17], [-4.324, 7.226, 21.194], [-4.609, 4.556, 21.215], [-1.076, 9.554, 21.287], [-1.595, 6.932, 21.281], [0.67, 3.803, 21.212], [-7.354, 4.932, 21.076], [-3.891, 9.882, 21.181], [-1.969, 4.208, 21.293], [-2.253, 1.565, 21.281], [1.14, 6.613, 21.349]]}}, {"contact_face": "(100)", "contact_strains_percent": [3.9, 3.9], "area_angstrom2": 74.3, "formula": "Ga42P44Pd74", "electron_barrier_eV": 1.24, "hole_barrier_eV": 1.0, "interface_energy_J_per_m2": -1.31, "rough_electron_barriers_at_the_semiconductors_upper_and_lower_faces_from_the_field_in_its_middle_eV": [1.48, 0.99], "depth_of_the_deepest_atom_whose_bonding_differs_from_the_bulks_angstrom": 4.2, "k_mesh": [4, 4, 1], "largest_force_eV_per_angstrom": 0.06, "relaxation_settled": true, "thickest_mixed_layer_angstrom": 5.9, "contact_atoms": 74, "contact_atoms_over_3.6_angstrom_from_the_semiconductors": 20, "structure_from_the_learned_potential": {"lattice_angstrom": [[3.854, 7.707, 0.0], [-7.707, 3.854, 0.0], [-2.623, -2.731, 37.296]], "species": ["Pd", "Pd", "Pd", "Pd", "Pd", "Pd", "Pd", "Pd", "Pd", "P", "P", "P", "Ga", "P", "P", "Pd", "Pd", "Pd", "Pd", "Pd", "Pd", "Pd", "Pd", "Pd", "Ga", "Ga", "Ga", "Ga", "Ga", "Pd", "P", "P", "P", "P", "P", "Ga", "Ga", "Ga", "Ga", "Ga", "P", "P", "P", "P", "P", "Ga", "Ga", "Ga", "Ga", "Ga", "P", "P", "P", "P", "P", "Ga", "Ga", "Ga", "Ga", "Ga", "P", "P", "P", "P", "P", "Ga", "Ga", "Ga", "Ga", "Ga", "P", "P", "P", "P", "P", "Ga", "Ga", "Ga", "Ga", "Ga", "P", "P", "P", "P", "P", "Ga", "Ga", "Ga", "Ga", "Ga", "P", "P", "P", "P", "P", "Pd", "Pd", "Ga", "Pd", "Pd", "Pd", "Pd", "Pd", "Pd", "Ga", "Ga", "Ga", "Pd", "Ga", "Pd", "Pd", "Ga", "Pd", "Pd", "Pd", "Pd", "Pd", "P", "Pd", "Pd", "P", "Pd", "P", "P", "Pd", "Pd", "Pd", "Pd", "Pd", "Pd", "Pd", "Pd", "Pd", "Pd", "Pd", "Pd", "Pd", "Pd", "Pd", "Pd", "Pd", "Pd", "Pd", "Pd", "Pd", "Pd", "Pd", "Pd", "Pd", "Pd", "Pd", "Pd", "Pd", "Pd", "Pd", "Pd", "Pd", "Pd", "Pd", "Pd"], "cartesian_positions_angstrom": [[0.172, 3.288, -13.71], [-3.649, 2.021, -13.665], [-3.796, 8.644, -13.574], [-1.095, 0.763, -13.616], [-0.999, 7.258, -13.569], [-5.098, 5.824, -13.447], [-2.39, 4.503, -13.4], [1.352, 5.84, -13.381], [-6.286, 3.331, -13.409], [-3.033, 6.641, -12.903], [0.927, 7.923, -12.392], [-4.252, 3.623, -12.205], [0.658, 1.567, -11.898], [0.241, 4.411, -11.783], [-3.507, 9.829, -11.611], [-1.435, 2.797, -11.378], [-5.22, 8.299, -11.032], [-2.358, 7.954, -10.963], [-3.807, 5.55, -10.933], [2.741, 7.596, -10.834], [0.0, 9.383, -10.776], [0.043, 6.448, -10.748], [-5.94, 3.686, -10.47], [0.294, 3.872, -9.45], [-1.935, 5.935, -9.19], [-5.496, 5.925, -9.083], [-1.92, 1.871, -9.061], [1.832, 5.907, -8.949], [-1.55, 9.44, -8.797], [-3.717, 3.804, -8.639], [-5.982, 3.865, -7.647], [-1.54, 3.906, -7.824], [1.987, 3.908, -7.521], [1.906, 7.767, -7.503], [-1.905, 7.604, -7.445], [0.005, 7.702, -6.109], [-4.052, 3.853, -6.136], [-3.808, 7.717, -6.119], [-0.061, -0.002, -6.117], [0.075, 3.856, -6.097], [-3.854, 1.927, -4.769], [-3.854, 5.781, -4.769], [-3.854, 9.634, -4.769], [0.0, 1.927, -4.769], [0.0, 5.781, -4.769], [1.927, 5.781, -3.406], [-1.927, 1.927, -3.406], [-1.927, 5.781, -3.406], [-1.927, 9.634, -3.406], [-5.781, 5.781, -3.406], [1.927, 7.708, -2.044], [-1.927, 3.854, -2.044], [-1.927, 7.708, -2.044], [-5.781, 3.854, -2.044], [1.927, 3.854, -2.044], [-3.854, 7.708, -0.681], [0.0, 0.0, -0.681], [0.0, 3.854, -0.681], [0.0, 7.708, -0.681], [-3.854, 3.854, -0.681], [-3.854, 9.634, 0.681], [0.0, 1.927, 0.681], [0.0, 5.781, 0.681], [0.0, 9.634, 0.681], [-3.854, 5.781, 0.681], [-1.927, 5.781, 2.044], [-1.927, 9.634, 2.044], [-5.781, 5.781, 2.044], [1.927, 5.781, 2.044], [-1.927, 1.927, 2.044], [-1.927, 7.708, 3.406], [-5.781, 3.854, 3.406], [1.927, 3.854, 3.406], [1.927, 7.708, 3.406], [-1.927, 3.854, 3.406], [0.0, 3.854, 4.769], [0.0, 7.708, 4.769], [-3.854, 3.854, 4.769], [-3.854, 7.708, 4.769], [-3.854, 11.561, 4.769], [0.018, 5.774, 6.139], [-0.058, 9.64, 6.106], [-3.828, 5.781, 6.136], [-3.876, 9.633, 6.159], [0.055, 1.926, 6.128], [-1.934, 1.853, 7.347], [-1.89, 5.816, 7.513], [1.898, 5.774, 7.564], [-5.718, 5.801, 7.546], [-1.965, 9.66, 7.558], [1.957, 7.749, 8.906], [-1.902, 3.763, 8.882], [-5.675, 7.696, 8.96], [-5.933, 3.849, 8.975], [-1.933, 7.746, 8.987], [-3.331, 1.971, 9.596], [-3.896, 4.873, 9.54], [0.066, 3.121, 10.07], [-0.101, 0.34, 10.297], [-1.376, 5.652, 10.282], [-3.817, 7.54, 10.356], [1.246, 6.586, 10.829], [-1.156, 8.242, 11.142], [-5.301, 3.338, 11.246], [-3.449, 9.73, 11.651], [-5.27, 5.816, 11.782], [1.37, 8.854, 11.888], [-2.663, 3.681, 12.0], [-0.259, 4.678, 12.279], [2.295, 4.522, 12.454], [-0.045, 2.157, 12.402], [-2.462, 6.833, 12.654], [0.22, 6.839, 13.48], [2.881, 7.368, 13.258], [-0.444, 9.53, 13.522], [-6.072, 4.067, 13.812], [-3.163, 8.883, 14.092], [-3.801, 3.97, 14.089], [-4.41, 6.298, 14.15], [-1.794, 5.055, 14.307], [2.181, 5.631, 14.643], [0.701, 3.74, 14.476], [-0.297, 1.464, 14.832], [-0.714, 7.845, 15.391], [-3.976, 10.877, 15.993], [-1.364, 9.853, 16.115], [1.401, 8.494, 15.916], [-4.98, 8.187, 16.365], [-2.56, 6.978, 16.217], [0.249, 5.831, 16.154], [-6.259, 5.617, 16.275], [-3.736, 4.417, 16.285], [-1.187, 3.142, 16.28], [-3.102, 9.007, 18.119], [-0.526, 7.755, 17.979], [2.058, 6.426, 18.117], [-4.377, 6.318, 18.197], [-1.784, 5.107, 18.092], [0.751, 3.799, 18.127], [-5.704, 3.802, 18.175], [-3.123, 2.529, 18.115], [-0.552, 1.195, 18.104], [-2.43, 7.044, 19.936], [0.112, 5.778, 19.895], [-5.029, 8.313, 19.923], [-3.752, 4.43, 20.006], [-1.178, 3.161, 19.919], [-6.343, 5.718, 20.006], [-1.195, 9.605, 19.977], [1.38, 8.321, 19.936], [-3.737, 10.891, 20.002], [-1.787, 5.068, 21.757], [0.728, 3.84, 21.77], [-4.41, 6.419, 21.77], [-3.112, 2.521, 21.8], [-0.553, 1.266, 21.812], [-5.684, 3.804, 21.96], [-0.527, 7.681, 21.749], [2.045, 6.341, 21.777], [-3.136, 8.937, 21.822]]}, "structure_relaxed_in_r2scan": {"lattice_angstrom": [[3.854, 7.707, 0.0], [-7.707, 3.854, 0.0], [-2.659, -2.713, 37.284]], "species": ["Pd", "Pd", "Pd", "Pd", "Pd", "Pd", "Pd", "Pd", "Pd", "P", "P", "P", "Ga", "P", "P", "Pd", "Pd", "Pd", "Pd", "Pd", "Pd", "Pd", "Pd", "Pd", "Ga", "Ga", "Ga", "Ga", "Ga", "Pd", "P", "P", "P", "P", "P", "Ga", "Ga", "Ga", "Ga", "Ga", "P", "P", "P", "P", "P", "Ga", "Ga", "Ga", "Ga", "Ga", "P", "P", "P", "P", "P", "Ga", "Ga", "Ga", "Ga", "Ga", "P", "P", "P", "P", "P", "Ga", "Ga", "Ga", "Ga", "Ga", "P", "P", "P", "P", "P", "Ga", "Ga", "Ga", "Ga", "Ga", "P", "P", "P", "P", "P", "Ga", "Ga", "Ga", "Ga", "Ga", "P", "P", "P", "P", "P", "Pd", "Pd", "Ga", "Pd", "Pd", "Pd", "Pd", "Pd", "Pd", "Ga", "Ga", "Ga", "Pd", "Ga", "Pd", "Pd", "Ga", "Pd", "Pd", "Pd", "Pd", "Pd", "P", "Pd", "Pd", "P", "Pd", "P", "P", "Pd", "Pd", "Pd", "Pd", "Pd", "Pd", "Pd", "Pd", "Pd", "Pd", "Pd", "Pd", "Pd", "Pd", "Pd", "Pd", "Pd", "Pd", "Pd", "Pd", "Pd", "Pd", "Pd", "Pd", "Pd", "Pd", "Pd", "Pd", "Pd", "Pd", "Pd", "Pd", "Pd", "Pd", "Pd", "Pd"], "cartesian_positions_angstrom": [[0.213, 3.262, -13.704], [-3.622, 2.028, -13.634], [-3.775, 8.612, -13.539], [-1.071, 0.736, -13.627], [-0.964, 7.252, -13.577], [-5.041, 5.813, -13.479], [-2.323, 4.505, -13.322], [1.378, 5.841, -13.374], [-6.264, 3.316, -13.4], [-2.993, 6.627, -12.895], [0.957, 7.938, -12.39], [-4.248, 3.661, -12.191], [0.728, 1.533, -11.92], [0.184, 4.386, -11.792], [-3.496, 9.852, -11.591], [-1.381, 2.659, -11.408], [-5.24, 8.403, -11.016], [-2.365, 7.966, -10.965], [-3.855, 5.608, -10.91], [2.732, 7.585, -10.822], [0.004, 9.413, -10.777], [0.014, 6.45, -10.782], [-5.931, 3.675, -10.428], [0.267, 3.854, -9.481], [-1.937, 5.937, -9.178], [-5.533, 5.912, -9.048], [-1.953, 1.893, -9.053], [1.786, 5.912, -8.948], [-1.56, 9.445, -8.807], [-3.737, 3.868, -8.59], [-6.005, 3.852, -7.649], [-1.538, 3.91, -7.821], [1.965, 3.914, -7.525], [1.908, 7.77, -7.518], [-1.906, 7.614, -7.45], [0.005, 7.701, -6.119], [-4.073, 3.851, -6.129], [-3.812, 7.716, -6.132], [-0.076, -0.003, -6.115], [0.063, 3.852, -6.1], [-3.854, 1.927, -4.769], [-3.854, 5.781, -4.769], [-3.854, 9.634, -4.769], [0.0, 1.927, -4.769], [0.0, 5.781, -4.769], [1.927, 5.781, -3.406], [-1.927, 1.927, -3.406], [-1.927, 5.781, -3.406], [-1.927, 9.634, -3.406], [-5.781, 5.781, -3.406], [1.927, 7.708, -2.044], [-1.927, 3.854, -2.044], [-1.927, 7.708, -2.044], [-5.781, 3.854, -2.044], [1.927, 3.854, -2.044], [-3.854, 7.708, -0.681], [0.0, 0.0, -0.681], [0.0, 3.854, -0.681], [0.0, 7.708, -0.681], [-3.854, 3.854, -0.681], [-3.854, 9.634, 0.681], [0.0, 1.927, 0.681], [0.0, 5.781, 0.681], [0.0, 9.634, 0.681], [-3.854, 5.781, 0.681], [-1.927, 5.781, 2.044], [-1.927, 9.634, 2.044], [-5.781, 5.781, 2.044], [1.927, 5.781, 2.044], [-1.927, 1.927, 2.044], [-1.927, 7.708, 3.406], [-5.781, 3.854, 3.406], [1.927, 3.854, 3.406], [1.927, 7.708, 3.406], [-1.927, 3.854, 3.406], [0.0, 3.854, 4.769], [0.0, 7.708, 4.769], [-3.854, 3.854, 4.769], [-3.854, 7.708, 4.769], [-3.854, 11.561, 4.769], [0.02, 5.775, 6.145], [-0.055, 9.638, 6.107], [-3.821, 5.782, 6.124], [-3.872, 9.63, 6.154], [0.051, 1.927, 6.123], [-1.934, 1.842, 7.355], [-1.891, 5.813, 7.523], [1.911, 5.753, 7.568], [-5.716, 5.779, 7.529], [-1.957, 9.66, 7.554], [1.977, 7.728, 8.876], [-1.876, 3.765, 8.871], [-5.683, 7.659, 8.939], [-5.931, 3.847, 8.944], [-1.947, 7.757, 8.973], [-3.285, 1.937, 9.622], [-3.852, 4.819, 9.514], [0.06, 3.036, 10.065], [-0.086, 0.325, 10.29], [-1.358, 5.671, 10.294], [-3.822, 7.484, 10.36], [1.243, 6.638, 10.837], [-1.193, 8.276, 11.144], [-5.304, 3.38, 11.24], [-3.43, 9.733, 11.67], [-5.33, 5.847, 11.805], [1.373, 8.853, 11.911], [-2.664, 3.676, 11.992], [-0.235, 4.684, 12.265], [2.316, 4.561, 12.47], [-0.093, 2.166, 12.436], [-2.467, 6.822, 12.628], [0.192, 6.858, 13.475], [2.883, 7.368, 13.29], [-0.428, 9.547, 13.544], [-6.071, 4.094, 13.824], [-3.144, 8.882, 14.124], [-3.799, 4.003, 14.039], [-4.395, 6.328, 14.14], [-1.788, 5.054, 14.3], [2.16, 5.645, 14.66], [0.693, 3.756, 14.489], [-0.316, 1.459, 14.866], [-0.716, 7.854, 15.386], [-3.968, 10.886, 16.003], [-1.357, 9.854, 16.137], [1.391, 8.516, 15.94], [-4.966, 8.19, 16.346], [-2.546, 6.978, 16.237], [0.266, 5.858, 16.151], [-6.268, 5.638, 16.266], [-3.743, 4.42, 16.236], [-1.196, 3.144, 16.278], [-3.105, 9.013, 18.118], [-0.525, 7.764, 17.997], [2.063, 6.413, 18.136], [-4.38, 6.306, 18.191], [-1.793, 5.094, 18.09], [0.751, 3.805, 18.11], [-5.704, 3.808, 18.165], [-3.132, 2.547, 18.119], [-0.552, 1.194, 18.103], [-2.433, 7.042, 19.941], [0.111, 5.774, 19.893], [-5.029, 8.298, 19.928], [-3.765, 4.433, 20.012], [-1.178, 3.161, 19.922], [-6.346, 5.722, 20.004], [-1.193, 9.606, 19.988], [1.384, 8.319, 19.942], [-3.732, 10.896, 20.008], [-1.785, 5.078, 21.75], [0.719, 3.831, 21.785], [-4.414, 6.421, 21.788], [-3.105, 2.52, 21.802], [-0.553, 1.273, 21.816], [-5.674, 3.805, 21.955], [-0.529, 7.678, 21.758], [2.034, 6.332, 21.772], [-3.127, 8.936, 21.818]]}}], "notes_on_the_results": {"notes": ["in cells 1, 2 and 3 the two interfaces together are rich in the semiconductor's anions, as the search could choose among a face's endings and add atoms; a real contact with fewer to draw on could have another barrier", "the chemical potentials given are in the middle of the range that the two crystals allow; the search could add or remove atoms at those, as if from a reservoir, and the interface energy includes what that gained; had the two crystals been their only source, with pure elements left over, the same cells would give about −1.3 J/m², or less if those elements reacted in turn", "in all of its cells the two crystals have mixed, so the interface isn't abrupt: the barrier there is that of the mixed layer found, and not of the contact's own crystal and face, and the interface energy includes the heat of that reaction, as far as this thin cell and short search let it go"]}, "run_times": ["structure search with the learned potential PET-MAD, 5 runs (92 to 168 atoms): 331 to 645 s each on 16 vCPUs (AMD EPYC, Intel Xeon).", "r²SCAN relaxation in our DFT code, 4 runs (92 to 168 atoms): 92 to 504 s each on 16 vCPUs (AMD EPYC, Intel Xeon).", "r²SCAN single point in our DFT code (92 atoms): 306 s on 16 vCPUs (AMD EPYC).", "r²SCAN single point in our DFT code, 3 runs (158 to 168 atoms): 324 to 452 s each on 16 vCPUs (AMD EPYC, Intel Xeon)."]}